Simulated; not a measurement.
{"formula": "Ba2Y2Bi2S", "space_group": "I4/mmm", "property": "plasma frequency and Fermi velocity", "method": {"name": "r²SCAN+rVV10", "program": "The DFT code and BoltzTraP2 26.3.1", "known_error": "In our tests on 28 metals, its plasma frequencies missed the measured ones by 13% in the median and were mostly too high, most of all in the magnets Fe and FeSn, at 1.7 and 2.6 times the measured."}, "notes": ["BoltzTraP2 interpolated the bands from 625 irreducible k-points. The sums over the Fermi surface are at 300 K, without spin–orbit coupling. The plasma frequency is Drude's, unscreened. All electrons are taken to have one mean free path λ, which isn't calculated. Correlations that make electrons heavier are left out."], "structure": {"cell": {"a": 5.196, "c": 17.837}, "sites": [["Ba", "4e", 0, 0, 0.174], ["Y", "4c", 0, 0.5, 0], ["Bi", "4e", 0, 0, 0.378], ["S", "2a", 0, 0, 0]], "relaxed_in": "r²SCAN+rVV10", "starting_structure": "a calculated one from the Alexandria database"}, "values": {"plasma_frequency_eV": 2.36, "rms_fermi_velocity_1e5_m_per_s": 3.03, "resistivity_times_mean_free_path_1e-16_ohm_m2": 29.4, "lowest_plasma_frequency_eV": 1.74, "highest_plasma_frequency_eV": 2.62, "resistivity_times_mean_free_path_along_best_axis_1e-16_ohm_m2": 24.9, "resistivity_times_mean_free_path_along_worst_axis_1e-16_ohm_m2": 46.2}, "ground_state": {"method": "r²SCAN+rVV10", "program": "dft", "energy_above_hull_meV_per_atom": 57, "magnetic_order": "none"}, "notes_on_the_results": {"notes": ["The plasma frequency is 2.62 eV in the ab plane and 1.74 along c, with a root mean square of 2.36. On their own k-mesh, these sums have 0.80 states per eV and atom at the Fermi level.", "The resistivity times λ is 24.9 × 10⁻¹⁶ Ω m² in the ab plane and 46.2 along c, with a harmonic mean of 29.4."]}, "run_times": {"this_property": ["r²SCAN+rVV10 single point with band energies (7 atoms, 243 k-points, bands at 46 k-points): 11 s on 4 vCPUs (AMD EPYC).", "r²SCAN+rVV10 single point with band energies, 6 runs (7 atoms, 243 k-points): from 7 s (bands at 100 k-points) to 18 s (bands at 320 k-points) on 16 vCPUs (AMD EPYC), summing to 68 s.", "BoltzTraP2, band interpolation and Boltzmann transport, 4 runs (7 atoms, 6 bands): from 2 s (46 irreducible k-points) to 4 s (625 irreducible k-points) on 4 vCPUs (Intel Xeon), summing to 12 s.", "Together these used 20 vCPU-minutes."]}}